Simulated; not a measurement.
{"formula": "CaGe(PO4)2", "space_group": "C2/c", "property": "orbital make-up of the electronic states", "method": {"name": "r²SCAN, with Löwdin's projections of the states", "program": "our DFT code", "known_error": "In our tests on 61 crystals, our DFT code and VASP agreed within 0.05 eV on a centre and 1 point on a share nine times in ten, but another choice of orbitals often changes a share by 10 to 60% of itself, and typically moves a centre by 0.1 eV, or by 0.3 for an early metal's d and 0.7 for a metal's p."}, "notes": ["Our DFT code projects the states on free atoms' orbitals, made orthogonal by Löwdin's method, and our own script averages over energy, so counts and shares are approximate.", "A shell's centre is the mean energy of the middle 80% of its filled states, over all its element's atoms, and its marks are the means around their 10% and 90% points. Its count includes its share of the bonds, so a formally empty shell has one too.", "What a shell has below the lowest energy that is counted, as in the 2s bands of N, O and F, is left out, so its count can be short.", "Energies are from the valence-band top, and states are counted down to −12 eV, or −17 for Ge 4s. A shell may have gaps between its marks, so its centre is a mean and needn't be a level. Weight in a distant band can pull a mark far out, and the centre too.", "The shares of the highest filled and the lowest empty state are means over any states that are degenerate with them. Those within 0.3 eV can differ, since a flatter band nearby can outweigh that state.", "The rest of the states lies in shells that aren't named, such as most elements' outer s, or in no orbital, as between the atoms. At the lowest empty state it is so large that the named shells are a poor description. Most metals' empty p shells aren't projected on, so their neighbours' counts and shares take in part of that weight.", "The empty d shell of Ca is projected on for the shares, and not for the counts.", "The d shell of Ca is wide enough to take in part of the neighbours' states, so its weight in the filled states can be too high.", "The remaining notes are on the crystal's structure and ground state.", "The gap in r²SCAN is typically 20 to 30% too narrow, by our tests."], "values": {"filled_shells": {"Ge 4s": {"electrons_per_atom": 0.6, "centre_eV": -9.65, "lower_mark_eV": -10.9, "upper_mark_eV": -4.9}, "Ge 4p": {"electrons_per_atom": 1.0, "centre_eV": -6.64, "lower_mark_eV": -8.7, "upper_mark_eV": -3.1}, "P 3p": {"electrons_per_atom": 1.1, "centre_eV": -5.23, "lower_mark_eV": -7.9, "upper_mark_eV": -2.5}, "O 2p": {"electrons_per_atom": 5.1, "centre_eV": -2.92, "lower_mark_eV": -7.1, "upper_mark_eV": -0.7}}, "shares_within_0.3_eV_of_the_valence_band_top_percent": {"O 2p": 97, "Ca 3d": 1, "the rest": 2}, "shares_within_0.3_eV_of_the_conduction_band_bottom_percent": {"Ge 4s": 37, "O 2p": 18, "P 3p": 6, "Ca 3d": 3, "the rest": 36}, "shares_of_the_highest_filled_state_percent": {"O 2p": 98, "the rest": 1}, "shares_of_the_lowest_empty_state_percent": {"Ge 4s": 32, "O 2p": 14, "P 3p": 2, "Ca 3d": 1, "the rest": 51}}, "structure": {"cell": {"a": 15.698, "b": 5.083, "c": 7.779, "beta": 116.88}, "sites": [["Ca", "4e", 0, 0.6704, 0.25], ["Ge", "4c", 0.25, 0.25, 0], ["P", "8f", 0.1423, 0.2366, 0.256], ["O", "8f", 0.0444, 0.2775, 0.0924], ["O", "8f", 0.1433, 0.0293, 0.858], ["O", "8f", 0.161, 0.4663, 0.4025], ["O", "8f", 0.2259, 0.2292, 0.2069]], "relaxed_in": "r²SCAN", "starting_structure": "a measured one from the Crystallography Open Database"}, "ground_state": {"method": "r²SCAN", "program": "our DFT code", "energy_above_hull_meV_per_atom": 0, "magnetic_order": "none"}, "run_times": {"this_property": ["Our DFT code, r²SCAN single point with density of states, 2 runs (24 atoms, 144 k-points, 1,152-point k-mesh for the density of states): 45 s each on 16 vCPUs (AMD EPYC).", "Of these, the runs added for the analysis of the shells used 12 vCPU-minutes.", "Of these, the runs added for the analysis of the band edges used 12 vCPU-minutes."]}}